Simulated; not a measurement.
{"formula": "Sr6Rh2Pd", "space_group": "P-31m", "property": "plasma frequency and Fermi velocity", "method": {"name": "r²SCAN", "program": "The DFT code and BoltzTraP2 26.3.1", "known_error": "In our tests on 28 metals, its plasma frequencies missed the measured ones by 13% in the median and were mostly too high, most of all in the magnets Fe and FeSn, at 1.7 and 2.6 times the measured."}, "notes": ["BoltzTraP2 interpolated the bands from 95 irreducible k-points. The sums over the Fermi surface are at 300 K, without spin–orbit coupling. The plasma frequency is Drude's, unscreened. All electrons are taken to have one mean free path λ, which isn't calculated. Correlations that make electrons heavier are left out."], "structure": {"cell": {"a": 7.366, "c": 7.027}, "sites": [["Sr", "6k", 0.3392, 0, 0.2374], ["Rh", "2c", "1/3", "2/3", 0], ["Pd", "1b", 0, 0, 0.5]], "relaxed_in": "r²SCAN", "starting_structure": "a calculated one from the Alexandria database"}, "values": {"plasma_frequency_eV": 2.61, "rms_fermi_velocity_1e5_m_per_s": 4.71, "resistivity_times_mean_free_path_1e-16_ohm_m2": 34.5, "lowest_plasma_frequency_eV": 2.29, "highest_plasma_frequency_eV": 3.16, "resistivity_times_mean_free_path_along_best_axis_1e-16_ohm_m2": 24.8, "resistivity_times_mean_free_path_along_worst_axis_1e-16_ohm_m2": 42.9}, "ground_state": {"method": "r²SCAN", "program": "dft", "energy_above_hull_meV_per_atom": 56, "magnetic_order": "none"}, "notes_on_the_results": {"notes": ["The plasma frequency is 2.29 eV in the ab plane and 3.16 along c, with a root mean square of 2.61. On their own k-mesh, these sums have 0.43 states per eV and atom at the Fermi level.", "The resistivity times λ is 42.9 × 10⁻¹⁶ Ω m² in the ab plane and 24.8 along c, with a harmonic mean of 34.5."]}, "run_times": {"this_property": ["r²SCAN single point with band energies (9 atoms, 150 k-points, bands at 44 k-points): 25 s on 4 vCPUs (AMD EPYC).", "r²SCAN single point with band energies, 2 runs (9 atoms, 150 k-points): 10 s (bands at 95 k-points) and 22 s (bands at 320 k-points) on 16 vCPUs (AMD EPYC).", "BoltzTraP2, band interpolation and Boltzmann transport, 2 runs (9 atoms, 5 bands): 3 s (44 irreducible k-points) and 3 s (95 irreducible k-points) on 4 vCPUs (AMD EPYC).", "Together these used 11 vCPU-minutes."]}}